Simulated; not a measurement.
{"formula": "Hf3TiV8", "space_group": "Cm", "property": "magnetic ground state among collinear orders", "method": {"name": "r²SCAN", "program": "dft", "known_error": "On metals of V to Ni other than oxides and halides in our tests, it told rightly whether a magnet has a net moment or is an antiferromagnet in 82 of 96, made strong magnets' net moments 14% too large on average, and gave moments to 13 of 22 that have no magnetic order. Its competing phases and elements may have used any of our builds. Put on one zero, their energies agreed within 0.13 meV per atom in nine of ten, but about one magnetic run in fifty ended in another state."}, "notes": ["The moments are spins alone, and a site's is that within a sphere whose radius is about 0.4 of its atom's shortest bond.", "A label such as Hf1 counts that element's sites, in the structure's order.", "The values with spin–orbit coupling rest on a further run, with no atom moved and the spins started along c. All the others leave it out.", "Moments that are too large can reverse the polarisation's sign, as they do in iron.", "In our tests r²SCAN made most magnetic metals' net moments too large, a few by over half. A weak moment can be several times too large, and even a large one may not be real."], "caution": "Some of these results are doubtful; see the notes after them.", "structure": {"cell": {"a": 8.932, "b": 5.234, "c": 8.841, "beta": 109.11}, "sites": [["Hf", "2a", 0, 0, 0], ["Hf", "2a", 0.1116, 0, 0.3783], ["Hf", "2a", 0.4862, 0, 0.5104], ["Ti", "2a", 0.6219, 0, 0.8808], ["V", "2a", 0.0488, 0, 0.6833], ["V", "2a", 0.326, 0, 0.9381], ["V", "2a", 0.5545, 0, 0.1788], ["V", "2a", 0.7957, 0, 0.4434], ["V", "4b", 0.2939, 0.2635, 0.7026], ["V", "4b", 0.3044, 0.2476, 0.189]], "relaxed_in": "r²SCAN", "starting_structure": "a calculated one from the Materials Project"}, "values": {"magnetic_order": "ferrimagnetic", "kind_of_order_is_decided_in_this_method": false, "net_moment_μB_per_formula_unit": 4.07, "magnetisation_T": 0.24, "site_moments_μB": {"Hf1": 0.18, "Hf3": -0.03, "Ti": 0.58, "V2": -0.32, "V4": 1.11, "V1": 1.09, "V5": -0.38, "V3": -0.86, "V6": 0.98}, "spin_polarisation_at_fermi_level_percent": -11, "with_spin_orbit": {"sizes_of_spin_moments_μB": {"Hf": {"from": 0.02, "to": 0.17}, "Ti": 0.55, "V": {"from": 0.29, "to": 1.11}}, "net_spin_moment_μB_per_formula_unit": 3.9}, "without_it_on_the_same_k_points": {"sizes_of_spin_moments_μB": {"Hf": {"from": 0.01, "to": 0.18}, "Ti": 0.58, "V": {"from": 0.31, "to": 1.11}}, "net_spin_moment_μB_per_formula_unit": 4.08}, "list_of_orders": [{"order": "spins opposed in all of the V–V pairs at 2.53 Å, all at 2.55 Å, all at 2.59 Å and none at 4.31 Å (0.8 to 1.4 μB on V)", "energy_meV_per_magnetic_atom": 0}, {"order": "spins opposed in 1/3 of the V–V pairs at 2.53 Å, 1/3 at 2.55 Å, 1/3 at 2.59 Å and 2/3 at 4.31 Å (0.2 μB on Ti)", "energy_meV_per_magnetic_atom": 5.7}, {"order": "spins opposed in 2/3 of the V–V pairs at 2.53 Å, 2/3 at 2.55 Å, 2/3 at 2.59 Å and 1/3 at 4.31 Å", "energy_meV_per_magnetic_atom": 7.7}, {"order": "spins opposed in 2/3 of the V–V pairs at 2.53 Å, 2/3 at 2.55 Å, 2/3 at 2.59 Å and 2/3 at 4.31 Å (0.4 μB on Ti and 0.8 to 1.1 μB on V)", "energy_meV_per_magnetic_atom": 7.7}]}, "ground_state": {"method": "r²SCAN", "program": "dft", "energy_above_hull_meV_per_atom": 56}, "notes_on_the_results": {"notes": ["By their coarse meshes of k-points, the list's energies can be several meV off.", "The polarisation is averaged over about 0.1 eV, and is negative since it favours the minority spin.", "The crystal's relaxation began in space group R3m with 12 atoms in the primitive cell, and didn't keep that symmetry.", "The magnetic order is undecided, since the lowest states are too close to rank with confidence. One of them has a net moment of 3.1 μB per formula unit, and the values are for another. Spins are parallel out to 2.54 Å, and opposed in all of the V3–V6 pairs at 2.57 Å and in none of the V6–V6 pairs at 2.59 Å. That leaves out the V atoms with smaller moments.", "This is the lowest state found from 70 collinear starts. The list's distances and energies, per magnetic atom, are from rougher runs with fewer k-points, on the structure relaxed from parallel spins. The order that ends lowest has half at 2.53 Å, 2/3 at 2.55 Å, 1/3 at 2.59 Å and 1/3 at 4.31 Å opposed. With the two compared states relaxed and with the full k-points, this state lies 9.2 meV per magnetic atom below the state that parallel spins led to. The order that is lowest in the list ends 9.2 meV per magnetic atom above this one. Some spins of a parallel start turned over by themselves, so there is no relaxed parallel state to compare with. One of the rougher runs did end with its spins parallel (0.1 μB on Ti and 0.7 to 1.1 μB on only 5/8 of the V), at +19.2 on the list's scale. The list leaves out further states, from +9.0 up. The atoms that count as magnetic here are all of the Ti and 5/8 of the V."]}}